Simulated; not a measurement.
{"formula": "MgO", "crystal": "MgO", "space_group": "Fm-3m", "property": "how much a point defect lowers the lattice thermal conductivity", "of": {"defect": "B on O's site", "site": "4b (0.5, 0.5, 0.5)", "charge": 0, "unpaired_electrons": 3, "guest's_distance_from_that_site_in_r²SCAN_Å": 0.0, "masses_amu": {"B": 10.8, "O": 16.0}, "1e20_per_cm3_as_percent_of_the_atoms": 0.092}, "series": ["Defects on O's site in MgO, at a charge of 0, as scatterers of heat", "B on O's site in MgO, at each charge, as a scatterer of heat", "B on O's site in different crystals, at a charge of 0, as a scatterer of heat"], "method": {"programs": "VASP 6.6.1 for the forces, phono3py 4.13 for three-phonon scattering and the Boltzmann equation, FourPhonon 1.3 for four-phonon scattering, and our own scripts for the sum over the three lowest branches, isotope scattering (by Tamura's formula), relaxations, force constants and T-matrix", "steps": ["The defect's spin and starting structure were taken from a separate search of ours in VASP, among several structures. By that search's energies in r²SCAN, set against HSE06's band edges, this is its stable charge for Fermi levels from 3.35 to 5.03 eV above the valence-band top, in a gap of 6.54 eV.", "It was relaxed in r²SCAN in supercells of 64 and 216 sites, and from r²SCAN's structure in HSE06 and in PBEsol in 64, each at that method's own lattice constants, with its spin held. Since one k-point can distort a defect in the small supercell, r²SCAN relaxed it there with 4 symmetric ones, and the force that one alone then leaves was taken out of the other two methods' relaxations. Its distances and stretching constants are given for the large supercell in r²SCAN, and for the small one in the other two. ", "In each of those, force constants were calculated for the guest and its first neighbours, and for any far-moved or spin-bearing atoms and their neighbours, by moves of ±0.02 Å, with symmetry used for equivalent atoms. In r²SCAN's small supercell that was done for the nearest 19 atoms, out to about the second neighbours, and every method takes the outer ones' part from there. HSE06 and PBEsol take the change from the small supercell to the large one from r²SCAN. Further out, to about 8 Å, the change in the force constants comes from the defect's strain and the pure crystal's third-order constants.", "Each phonon's rate of scattering is the T-matrix's, which holds to all orders for one defect in an endless crystal (after Mingo and others, 2010). It's averaged over the defect's orientations, multiplied by the concentration, and added to the phonon's other rates. A rate that is given for a frequency is a weighted mean over the phonons within about 12% of it, each scaled to it as the fourth power (or within about 20% and as the square, for the pure crystal's). So near a sharp resonance it can be far from the rate at that very frequency. Mass and bonds interfere, so their separate parts don't add up to the whole. A resonance here is a frequency at which one scattering channel's phase shift rises through an odd multiple of π/2, where that channel scatters as strongly as it can. It may be sharp or very broad, and is counted only if the shift goes on by at least 0.1π before it falls back. The shifts are found with the crystal's spectrum smoothed over about 0.2% of its highest frequency, so a resonance that needs a sharper feature of that spectrum, such as a flat band's edge, isn't counted. In 200 tests on coarser grids of frequencies and wavevectors, 96% gave the same result within 3%. In the others the lowest resonance moved by up to 60%, or was found on only one grid.", "The pure crystal was relaxed in each method, at 0 K and with no thermal expansion. HSE06's was relaxed in r²SCAN with the hybrid's change in the forces and stress added, as found in a supercell of 64 atoms.", "Its harmonic force constants come from moving each atom by ±0.02 Å, in r²SCAN in a supercell of 216 atoms. HSE06's and PBEsol's are those, plus the method's own difference from r²SCAN in 64 atoms. Each supercell has one k-point, away from Γ, and a cutoff of 420 eV. The dipoles' long-range part has VASP's Born charges in PBEsol, and the electronic permittivity in r²SCAN from our DFT code. It's multiplied by 1.01 in HSE06 and 0.92 in PBEsol, as fitted to their distant force constants.", "Its third- and fourth-order constants were fitted to the forces in small, randomly shaken supercells, in r²SCAN and in PBEsol. HSE06 has no fit of its own. It takes r²SCAN's, with the third order multiplied by 0.98, the ratio of the two methods' cubic forces in one shaken supercell.", "The conductivity is the lattice's alone, with three-phonon, four-phonon and natural isotope scattering, and is a mean over directions unless one is named. Relaxation times were summed over a mesh of 29,791 wavevectors, except in the three lowest branches, which our own script summed over 6,000 distinct ones that crowd towards Γ. There the three- and four-phonon rates are interpolated, with the three-phonon ones near Γ calculated on meshes two and four times as fine. For longer waves than were calculated, both are taken to fall as the square of the frequency. What the full solution of the Boltzmann equation adds to the relaxation times' result was taken from a mesh of 9,261 wavevectors, and the tunnelling between branches was added."], "known_error": "This method missed our pass mark against measurements at 300 K. For 11 impurities that give few free carriers, r²SCAN's added thermal resistivity is typically off by a factor of 1.6, either way, where the mark was 1.5. The worst three are off by 2.5 to 3, and the conductivity itself typically by 22%. Of 21 pairs of their samples that differ clearly, 15 are in the right order. A twelfth impurity gave no result. No oxide is in that check. The change in the force constants is cut off beyond the nearest atoms, in every method alike. Against r²SCAN's own forces for a frozen sound wave, on ten dopants, that put the bonds' part of the scattering off by about 10% in the middle of the acoustic band, and by a typical factor of 1.5 (2.7 at worst) at the lowest frequencies tested, either way. Against published calculations of 12 defects, r²SCAN's added resistivity is within 40% for nine. For three shallow dopants it's about two to four times smaller than theirs, which we haven't explained."}, "results": {"r²SCAN": {"mean_conductivity_at_300_K_W_per_m_K": {"pure": 50.4, "1e17 per cm³": 50.3, "1e18 per cm³": 50.2, "1e19 per cm³": 49.3, "1e20 per cm³": 42.5, "1e21 per cm³": 25.0}, "defects_per_cm3_that_lower_it_by": {"a tenth": 5.6e+19, "half": 9.8e+20}, "with_1e20_defects_per_cm3": {"fall_at_300_K_percent": 16, "added_thermal_resistivity_at_300_K_m_K_per_kW": 3.7, "conductivity_at_300_K_with_part_of_the_scattering_W_per_m_K": {"the change of mass alone": 50.0, "the change of the bonds alone": 42.5}, "other_conductivities_W_per_m_K": {"at 200 K": {"pure": 81.8, "with_defects": 64.6}, "at 400 K": {"pure": 36.0, "with_defects": 31.8}, "at 600 K": {"pure": 22.3, "with_defects": 20.6}, "with boundaries that limit free paths to 20 nm, at 300 K": {"pure": 19.7, "with_defects": 17.1}, "with boundaries that limit free paths to 100 nm, at 300 K": {"pure": 32.9, "with_defects": 27.4}, "with boundaries that limit free paths to 1000 nm, at 300 K": {"pure": 44.2, "with_defects": 36.7}}, "below_which_half_of_the_heat_is_carried_by_relaxation_times_at_300_K": {"frequency_THz": {"pure": 6.9}, "free_path_nm": {"pure": 33}}, "mean_scattering_rates_of_phonons_at_300_K_per_ns": {"2 THz": {"by_the_defects": 0.076, "by_their_mass_alone": 0.0037, "by_their_bonds_alone": 0.07, "in_the_pure_crystal": 55}, "3 THz": {"by_the_defects": 0.48, "by_their_mass_alone": 0.017, "by_their_bonds_alone": 0.44, "in_the_pure_crystal": 140}, "4 THz": {"by_the_defects": 1.9, "by_their_mass_alone": 0.051, "by_their_bonds_alone": 1.8, "in_the_pure_crystal": 300}, "6 THz": {"by_the_defects": 18, "by_their_mass_alone": 0.2, "by_their_bonds_alone": 18, "in_the_pure_crystal": 330}, "8 THz": {"by_the_defects": 140, "by_their_mass_alone": 0.28, "by_their_bonds_alone": 140, "in_the_pure_crystal": 370}, "12 THz": {"by_the_defects": 140, "by_their_mass_alone": 10, "by_their_bonds_alone": 140, "in_the_pure_crystal": 540}}}, "lowest_resonance": {"frequency_THz": 9.9}, "the_guest's_neighbours": [{"to": "6 Mg", "distance_Å": 2.21, "stretching_constant_eV_per_Å2": 5.3}], "O's_neighbours_in_the_pure_crystal": [{"to": "6 Mg", "distance_Å": 2.1, "stretching_constant_eV_per_Å2": 1.4}], "principal_stiffnesses_against_moving_that_atom_alone_eV_per_Å2": {"B": [14.0, 14.0, 14.0], "O in the pure crystal": [12.7, 12.7, 12.7]}}, "HSE06": {"mean_conductivity_at_300_K_W_per_m_K": {"pure": 51.2, "1e17 per cm³": 51.2, "1e18 per cm³": 51.1, "1e19 per cm³": 50.2, "1e20 per cm³": 43.4, "1e21 per cm³": 25.7}, "defects_per_cm3_that_lower_it_by": {"a tenth": 5.8e+19, "half": "over 1e21"}, "with_1e20_defects_per_cm3": {"fall_at_300_K_percent": 15, "added_thermal_resistivity_at_300_K_m_K_per_kW": 3.5, "conductivity_at_300_K_with_part_of_the_scattering_W_per_m_K": {"the change of mass alone": 50.8, "the change of the bonds alone": 43.4}, "other_conductivities_W_per_m_K": {"at 200 K": {"pure": 83.3, "with_defects": 66.2}, "at 400 K": {"pure": 36.7, "with_defects": 32.5}, "at 600 K": {"pure": 22.6, "with_defects": 21.0}, "with boundaries that limit free paths to 20 nm, at 300 K": {"pure": 19.8, "with_defects": 17.3}, "with boundaries that limit free paths to 100 nm, at 300 K": {"pure": 33.2, "with_defects": 27.7}, "with boundaries that limit free paths to 1000 nm, at 300 K": {"pure": 44.8, "with_defects": 37.4}}, "below_which_half_of_the_heat_is_carried_by_relaxation_times_at_300_K": {"frequency_THz": {"pure": 6.8}, "free_path_nm": {"pure": 34}}, "mean_scattering_rates_of_phonons_at_300_K_per_ns": {"2 THz": {"by_the_defects": 0.078, "by_their_mass_alone": 0.0037, "by_their_bonds_alone": 0.073, "in_the_pure_crystal": 53}, "3 THz": {"by_the_defects": 0.49, "by_their_mass_alone": 0.018, "by_their_bonds_alone": 0.46, "in_the_pure_crystal": 130}, "4 THz": {"by_the_defects": 2.0, "by_their_mass_alone": 0.051, "by_their_bonds_alone": 1.9, "in_the_pure_crystal": 290}, "6 THz": {"by_the_defects": 18, "by_their_mass_alone": 0.2, "by_their_bonds_alone": 18, "in_the_pure_crystal": 330}, "8 THz": {"by_the_defects": 140, "by_their_mass_alone": 0.28, "by_their_bonds_alone": 140, "in_the_pure_crystal": 370}, "12 THz": {"by_the_defects": 140, "by_their_mass_alone": 10, "by_their_bonds_alone": 130, "in_the_pure_crystal": 540}}}, "lowest_resonance": {"frequency_THz": 9.9}, "the_guest's_neighbours": [{"to": "6 Mg", "distance_Å": 2.21, "stretching_constant_eV_per_Å2": 5.4}], "O's_neighbours_in_the_pure_crystal": [{"to": "6 Mg", "distance_Å": 2.1, "stretching_constant_eV_per_Å2": 1.3}], "principal_stiffnesses_against_moving_that_atom_alone_eV_per_Å2": {"B": [14.0, 14.0, 14.0], "O in the pure crystal": [12.8, 12.8, 12.8]}}, "PBEsol": {"mean_conductivity_at_300_K_W_per_m_K": {"pure": 50.5, "1e17 per cm³": 50.5, "1e18 per cm³": 50.4, "1e19 per cm³": 49.4, "1e20 per cm³": 42.3, "1e21 per cm³": 24.5}, "defects_per_cm3_that_lower_it_by": {"a tenth": 5.3e+19, "half": 9e+20}, "with_1e20_defects_per_cm3": {"fall_at_300_K_percent": 16, "added_thermal_resistivity_at_300_K_m_K_per_kW": 3.9, "conductivity_at_300_K_with_part_of_the_scattering_W_per_m_K": {"the change of mass alone": 50.2, "the change of the bonds alone": 42.3}, "other_conductivities_W_per_m_K": {"at 200 K": {"pure": 81.1, "with_defects": 63.5}, "at 400 K": {"pure": 36.2, "with_defects": 31.7}, "at 600 K": {"pure": 22.3, "with_defects": 20.6}, "with boundaries that limit free paths to 20 nm, at 300 K": {"pure": 20.0, "with_defects": 17.4}, "with boundaries that limit free paths to 100 nm, at 300 K": {"pure": 33.5, "with_defects": 27.8}, "with boundaries that limit free paths to 1000 nm, at 300 K": {"pure": 44.8, "with_defects": 36.9}}, "below_which_half_of_the_heat_is_carried_by_relaxation_times_at_300_K": {"frequency_THz": {"pure": 6.9}, "free_path_nm": {"pure": 30}}, "mean_scattering_rates_of_phonons_at_300_K_per_ns": {"2 THz": {"by_the_defects": 0.091, "by_their_mass_alone": 0.0041, "by_their_bonds_alone": 0.085, "in_the_pure_crystal": 55}, "3 THz": {"by_the_defects": 0.56, "by_their_mass_alone": 0.019, "by_their_bonds_alone": 0.52, "in_the_pure_crystal": 150}, "4 THz": {"by_the_defects": 2.2, "by_their_mass_alone": 0.056, "by_their_bonds_alone": 2.1, "in_the_pure_crystal": 290}, "6 THz": {"by_the_defects": 20, "by_their_mass_alone": 0.22, "by_their_bonds_alone": 21, "in_the_pure_crystal": 310}, "8 THz": {"by_the_defects": 130, "by_their_mass_alone": 0.32, "by_their_bonds_alone": 130, "in_the_pure_crystal": 350}, "12 THz": {"by_the_defects": 140, "by_their_mass_alone": 12, "by_their_bonds_alone": 140, "in_the_pure_crystal": 550}}}, "lowest_resonance": {"frequency_THz": 9.8}, "the_guest's_neighbours": [{"to": "6 Mg", "distance_Å": 2.21, "stretching_constant_eV_per_Å2": 5.3}], "O's_neighbours_in_the_pure_crystal": [{"to": "6 Mg", "distance_Å": 2.1, "stretching_constant_eV_per_Å2": 1.3}], "principal_stiffnesses_against_moving_that_atom_alone_eV_per_Å2": {"B": [13.3, 13.3, 13.3], "O in the pure crystal": [11.9, 11.9, 11.9]}}}, "agreement": "At 300 K, 1e20 of these defects per cm³ lower the mean conductivity by 16% in r²SCAN, 15% in HSE06 and 16% in PBEsol. So the methods agree closely on the added resistivity, whose largest value is 1.09 times the smallest. Beside that of the O that it replaces, the guest's mean stiffness is 10% higher in r²SCAN, 9% higher in HSE06 and 12% higher in PBEsol. In every method the change of the bonds alone scatters more than that of mass. The lowest resonance is at 9.9 THz in r²SCAN, 9.9 THz in HSE06 and 9.8 THz in PBEsol.", "structure": {"host": {"cell_in_Å": {"r²SCAN": {"a": 4.193}, "HSE06": {"a": 4.197}, "PBEsol": {"a": 4.208}}, "sites_in_r²SCAN": [["Mg", "4a", 0.0, 0.0, 0.0], ["O", "4b", 0.5, 0.5, 0.5]], "starting_structure": "a measured one from the Crystallography Open Database"}, "the_guest's_place_in_r²SCAN_as_fractions_of_the_cell": [0.5, 0.5, 0.5], "nearby_atoms_in_r²SCAN_in_Å_from_the_guest_with_x_along_a_and_y_in_the_plane_of_a_and_b": [["B", 0.0, 0.0, 0.0], ["Mg", 0.0, 0.0, -2.21], ["Mg", 0.0, -2.21, 0.0], ["Mg", 2.21, 0.0, 0.0], ["Mg", 0.0, 0.0, 2.21], ["Mg", -2.21, 0.0, 0.0], ["Mg", 0.0, 2.21, 0.0], ["O", 2.13, 2.13, 0.0], ["O", -2.13, -2.13, 0.0], ["O", -2.13, 0.0, -2.13], ["O", 0.0, 2.13, -2.13], ["O", 2.13, 0.0, 2.13], ["O", 0.0, -2.13, 2.13], ["O", 2.13, -2.13, 0.0], ["O", 0.0, -2.13, -2.13], ["O", 2.13, 0.0, -2.13], ["O", -2.13, 2.13, 0.0], ["O", -2.13, 0.0, 2.13], ["O", 0.0, 2.13, 2.13]]}, "notes": {"on all the methods": ["These values are for this defect alone, spread at random, with no clusters or precipitates. The higher concentrations may be far more than the crystal can dissolve.", "Scattering by the defect's spin, or by its hopping between equivalent distortions, is left out.", "Spin–orbit coupling is left out.", "In r²SCAN, the added resistivity at 1e20 per cm³ changes by 0.76% without the finest mesh of wavevectors, by relaxation times, and by 7.1% if the second neighbours' own force constants come from the strain alone.", "The pure crystal's own force constants and scattering rates were calculated once beforehand, in 138 core-hours, which the runs below leave out."]}, "run_times": ["r²SCAN relaxation in VASP, 2 runs (64 to 216 atoms): 392 to 1,509 s each on 32 vCPUs (AMD EPYC).", "r²SCAN relaxation in VASP (64 atoms): 70 s on 16 vCPUs (Intel Xeon).", "r²SCAN force constants in VASP (64 atoms): 791 s on 16 vCPUs (Intel Xeon).", "the change in the force constants, and the supercell's stability, 4 runs: 1 to 2 s each on 4 vCPUs (AMD EPYC, Intel Xeon).", "r²SCAN force constants in VASP, 2 runs (216 atoms): 1,805 to 2,176 s each on 32 vCPUs (AMD EPYC, Intel Xeon).", "the T-matrix, and the Boltzmann equation in phono3py, 3 runs: 296 to 319 s each on 16 vCPUs (AMD EPYC, Intel Xeon).", "the scattering's phase shifts, for any resonances, 3 runs: 76 to 78 s each on 16 vCPUs (Intel Xeon).", "HSE06 relaxation in VASP (64 atoms): 344 s on 16 vCPUs (AMD EPYC).", "HSE06 single point, with the orbitals' phases, in VASP (64 atoms): 139 s on 16 vCPUs (AMD EPYC).", "HSE06 force constants in VASP (64 atoms): 1,548 s on 16 vCPUs (AMD EPYC).", "PBEsol relaxation in VASP (64 atoms): 112 s on 16 vCPUs (Intel Xeon).", "PBEsol force constants in VASP (64 atoms): 307 s on 16 vCPUs (Intel Xeon)."]}